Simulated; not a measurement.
{"formula": "Ba6MgZn2", "space_group": "Immm", "property": "electric field gradients and quadrupole couplings", "method": {"name": "r²SCAN", "program": "dft", "known_error": "These runs use the DFT code's usual PAW data, as the ground state did."}, "notes": ["The gradients are for atoms at rest. Vzz is the tensor's principal value of largest size. A coupling is the size of eQVzz/h, for the isotope's tabulated quadrupole moment Q (Stone, IAEA, INDC(NDS)-0833, 2021). A site's number counts its element's sites in the structure's order.", "The gradients are those of the magnetic state, whose order, uneven filling of the orbitals or slight distortion can give a site a gradient or an asymmetry that the structure's symmetry forbids. Where it makes a site's atoms differ, the largest is given. An NQR line leaves out the hyperfine field of that order, which would split it.", "The remaining notes are on the crystal's structure and ground state.", "r²SCAN can give a metal moments that are too large, or that the real one lacks, and can choose the wrong order."], "caution": "Some of these results are doubtful; see the notes after them.", "structure": {"cell": {"a": 11.461, "b": 11.894, "c": 12.266}, "sites": [["Ba", "8l", 0, 0.184, 0.2431], ["Ba", "8m", 0.3201, 0, 0.3314], ["Ba", "8n", 0.2798, 0.1759, 0], ["Mg", "2a", 0, 0, 0], ["Mg", "2c", 0.5, 0.5, 0], ["Zn", "4g", 0, 0.3248, 0], ["Zn", "4j", 0.5, 0, 0.1045]], "relaxed_in": "r²SCAN", "starting_structure": "a calculated one from the Alexandria database"}, "values": {"sites": {"Ba1": {"Vzz_1e21_V_per_m2": -5.2, "asymmetry": 0.5, "isotope": "137Ba", "quadrupole_coupling_size_MHz": 29.7, "highest_NQR_line_MHz": 15.4}, "Ba2": {"Vzz_1e21_V_per_m2": 0.97, "asymmetry": 0.17, "isotope": "137Ba", "quadrupole_coupling_size_MHz": 5.56, "highest_NQR_line_MHz": 2.79}, "Ba3": {"Vzz_1e21_V_per_m2": -7.85, "asymmetry": 0.23, "isotope": "137Ba", "quadrupole_coupling_size_MHz": 44.8, "highest_NQR_line_MHz": 22.6}, "Mg1": {"Vzz_1e21_V_per_m2": -1.0, "asymmetry": 0.72, "isotope": "25Mg", "quadrupole_coupling_size_MHz": 4.81, "highest_NQR_line_MHz": 1.33}, "Mg2": {"Vzz_1e21_V_per_m2": 0.88, "asymmetry": 0.73, "isotope": "25Mg", "quadrupole_coupling_size_MHz": 4.22, "highest_NQR_line_MHz": 1.17}, "Zn1": {"Vzz_1e21_V_per_m2": 1.36, "asymmetry": 0.44, "Vzz_axis": "along b", "isotope": "67Zn", "quadrupole_coupling_size_MHz": 4.0, "highest_NQR_line_MHz": 1.16}, "Zn2": {"Vzz_1e21_V_per_m2": 1.45, "asymmetry": 0.84, "Vzz_axis": "along a", "isotope": "67Zn", "quadrupole_coupling_size_MHz": 4.28, "highest_NQR_line_MHz": 1.16}}}, "ground_state": {"method": "r²SCAN", "program": "dft", "energy_above_hull_meV_per_atom": null, "magnetic_order": "ferromagnetic"}, "notes_on_the_results": {"notes": ["At Ba1, Ba2, Ba3, Mg1 and Mg2, a coarser mesh of k-points may change the gradient by up to a quarter, or by 0.04 × 10²¹ V/m² where it is small.", "Where the asymmetry is near 1, Vzz's sign and axis say little.", "The remaining notes are on the crystal's structure and ground state.", "We don't give the energy above the hull, which is in doubt."]}, "run_times": {"this_property": ["r²SCAN single point with electric field gradients (18 atoms, 256 k-points, spin-polarised): 10 min on 16 vCPUs (Intel Xeon).", "r²SCAN single point with electric field gradients on a coarser k-mesh as a check (18 atoms, 108 k-points, spin-polarised): 3.9 min on 16 vCPUs (Intel Xeon).", "Together these used 3.8 vCPU-hours."]}}